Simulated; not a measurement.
{"formula": "Ba(PF6)F", "space_group": "P-1", "property": "band gap's change with temperature", "method": {"name": "the non-adiabatic theory of Allen, Heine and Cardona, with r²SCAN's electrons and harmonic phonons from displaced atoms in a supercell", "program": "VASP 6.6.1, with our DFT code for the Born charges and the electronic permittivity; UPET 0.3.1 for the learned potentials; phonopy 4.13.0 to test the phonons; and our own scripts for the force constants, the longest polar waves and Fröhlich's estimate", "known_error": "In our tests on tetrahedral group IV, III–V and II–VI semiconductors, 12 slopes near 300 K were typically 12% off measurement, mostly too gentle, and 15 zero-point shifts 40% off (most against the values in Miglio et al., arXiv:2011.12765), mostly too large in size, but other crystals may err far more: in LiH the method missed nearly all of the gap's measured fall from 0 to 300 K."}, "notes": ["Each shift, and each change of the cell, is from the static crystal, whose atoms are at rest. A band edge's shift is positive upward in energy. The edges' wave vectors are the ground state's, and a real or warm crystal may order its valleys otherwise. Excitons, spin–orbit coupling and the phonons' anharmonicity are left out.", "The phonons were calculated in one supercell, of 144 atoms and with one wave vector for its electrons, and interpolated to a mesh of 16×10×10, with a correction for longer polar waves.", "A broadening of the levels by 20 meV leaves the polar phonons' part of the slope unsure by about 20%, and usually too steep.", "Fröhlich's binding, αħω, is what the field of the polar phonons alone would give a carrier at its band edge, and is only for comparison. Its mass is the square of the mean of √m over directions and over the edge's bands, a polar phonon's energy from the edge.", "The remaining notes are on the crystal's structure and ground state.", "The gap of a halide in r²SCAN is typically 25 to 35% too narrow, by our tests."], "caution": "Some of these results are doubtful; see the notes after them.", "values": {"slope_at_300_K_meV_per_K": null, "zero_point_shift_meV": null, "shift_at_300_K_meV": null, "change_from_0_to_300_K_meV": null, "band_gap_at_300_K_in_r²SCAN_eV": null, "by_vibrations_at_a_fixed_lattice": {"slope_at_300_K_meV_per_K": -2.24, "zero_point_shift_meV": -875, "shift_at_300_K_meV": -1351}, "valence_edge_at_a_fixed_lattice": {"at": "Γ", "slope_at_300_K_meV_per_K": 1.25, "zero_point_shift_meV": 511, "shift_at_300_K_meV": 782}, "conduction_edge_at_a_fixed_lattice": {"at": "Γ", "slope_at_300_K_meV_per_K": -0.99, "zero_point_shift_meV": -364, "shift_at_300_K_meV": -569}, "frohlich_coupling": {"hole": 22, "electron": 5.8}, "frohlich_binding_meV": {"hole": 774, "electron": 198}, "frohlich_mass_m_e": {"hole": 9.5, "electron": 0.62}, "mean_electronic_permittivity": 2.1, "mean_static_permittivity": 7.0, "mean_polar_phonon_meV": 34, "mean_phonon_meV": 45, "rms_displacement_along_one_axis_pm": {"F": {"0 K": 6.9, "300 K": 15.5}, "P": {"0 K": 4.7, "300 K": 11.4}, "Ba": {"0 K": 4.1, "300 K": 11.7}}}, "structure": {"cell": {"a": 4.705, "b": 7.306, "c": 7.516, "alpha": 106.23, "beta": 102.12, "gamma": 90.3}, "sites": [["Ba", "2i", 0.1691, 0.3317, 0.2772], ["P", "2i", 0.3576, 0.1907, 0.7951], ["F", "2i", 0.1096, 0.0691, 0.8459], ["F", "2i", 0.1492, 0.1808, 0.5941], ["F", "2i", 0.2149, 0.386, 0.8942], ["F", "2i", 0.2837, 0.5905, 0.5946], ["F", "2i", 0.3951, 0.6865, 0.2478], ["F", "2i", 0.4367, 0.7954, 0.9973], ["F", "2i", 0.5048, 0.0045, 0.2964]], "relaxed_in": "r²SCAN", "starting_structure": "a guess, made by putting other elements into another crystal's structure, and relaxing or resizing it with learned potentials"}, "ground_state": {"method": "r²SCAN", "program": "our DFT code", "energy_above_hull_meV_per_atom": 0, "band_gap_eV": 7.39, "magnetic_order": "none"}, "notes_on_the_results": {"notes": ["The crystal distorts, or has imaginary modes at rest or under a slight strain, in the learned potential PET-OMAD, which relaxes the structure in place of DFT.", "The thermal expansion is left out, since in the learned potential PET-MAD, which relaxes the structure in place of DFT, the crystal's phonons, averaged over its pulls and pushes, have an imaginary mode of 32i cm⁻¹.", "It may be unstable, or turn so under a slight strain, but a potential can also invent such a mode.", "Without the expansion there are no totals, and the values at a fixed lattice aren't those of a real crystal.", "Halving that mesh moves the shifts at 0 and 300 K by 69 and 20 meV, and the slope by 0.37 meV/K, so they are rough.", "A hole couples so strongly that it may well trap itself, which this theory leaves out.", "An electron couples so strongly that it may well trap itself, which this theory leaves out.", "In a first supercell, of 72 atoms, a phonon branch came out imaginary or nearly so between the calculated wave vectors, so the run was repeated in one of 144 atoms, whose result this is.", "In the first supercell the gap's shifts at a fixed lattice, at 0 and 300 K, were −887 and −1734 meV, with a slope of −3.506 meV/K, and may be far off.", "In VASP's runs for the vibrations, the gap between the wave vectors of the ground state's edges is 7.30 eV before any shift."]}, "run_times": {"this_property": ["Our DFT code, r²SCAN single point (18 atoms, 45 k-points): 16 s on 4 vCPUs (Intel Xeon).", "Our DFT code, r²SCAN DFPT permittivity and Born charges with their ground state (18 atoms, 45 k-points, further k-points of its own for the field's response): 12 s on 16 vCPUs (AMD EPYC).", "The learned potential PET-OMAD, relaxation, and quasi-harmonic phonons in supercells (18-atom unit cell): 2.2 min on 16 vCPUs (AMD EPYC).", "The learned potential PET-MAD, relaxation, and quasi-harmonic phonons in supercells (18-atom unit cell): 3.5 min on 16 vCPUs (AMD EPYC)."]}}